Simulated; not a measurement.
{"formula": "Ga3VO7", "space_group": "R3m", "property": "surface energy and band edges", "of": {"face": "(0 2 -2 1)", "terminations": ["half a plane of O, with O at 0.67 Å and Ga2O2 at 1.00 Å beneath it as cut", "half a plane of O, with 2 O at 0.94 Å beneath it as cut"]}, "method": {"name": "r²SCAN on a slab", "program": "dft"}, "notes": ["The cut leaves half of one plane on each side, and a face that ends in a whole plane can have very different values.", "The cut breaks 8.4 Ga–O (1.86 to 2.03 Å) and 1.2 V–O (1.66 Å) bonds per nm², for the two new faces together.", "The slab's two sides differ, so its energy and stress are their means, and any pair of numbers is in the order of the terminations.", "The slab is bare and stoichiometric. A learned potential (PET-OMat) chose its cut.", "The remaining notes are on the crystal's structure and ground state.", "In our tests on thirteen oxides of pentavalent V, the gap in r²SCAN was from 13% narrower than the measured one to 30% wider, and more often wider."], "caution": "Some of these results are doubtful; see the notes after them.", "values": {"mean_surface_energy_J_per_m2": null, "ionisation_energy_eV": null, "electron_affinity_eV": null}, "structure": {"cell": {"a": 8.074, "c": 6.941}, "sites": [["Ga", "9b", 0.1253, 0.8747, 0], ["V", "3a", 0, 0, 0.594], ["O", "3a", 0, 0, 0.8521], ["O", "9b", 0.2031, 0.7969, 0.774], ["O", "9b", 0.2201, 0.7799, 0.1869]], "relaxed_in": "r²SCAN", "starting_structure": "a calculated one, made by putting other elements into a structure from the Materials Project or the Crystallography Open Database and relaxing it with the learned potential PET-OMat", "slab": {"atoms": 132, "thickness_A": 18.7, "surface_cell": {"a": 6.57, "b": 13.14, "gamma": 75.8}}}, "ground_state": {"method": "r²SCAN", "program": "dft", "energy_above_hull_meV_per_atom": 22, "magnetic_order": "none"}, "notes_on_the_results": {"notes": ["As cut, the slab has an electric field inside, from a polar cut or from charge that passes between its sides, and it wasn't relaxed. Another termination of this face needn't have one. Such a field tilts a slab's levels, and makes its energy depend on its thickness. So its figures are unreliable, and none is given as a value."], "on_the_method": {"known_error": "None applies, since it gives no value."}}, "run_times": {"this_property": ["The learned potential PET-OMat, first guess at the structure, which DFT may not use (11 atoms): 11 s on 4 vCPUs (Intel Xeon).", "The learned potential PET-OMat, screening and relaxations of candidate slabs, 5 runs (at most 128 atoms): from 1.9 min (1 face) to 8.2 min (13 faces) on 16 vCPUs (AMD EPYC), summing to 19 min.", "r²SCAN single point, 17 runs: from 30 s (55 atoms, 16 k-points, cell with vacuum) to 10 min (99 atoms, 54 k-points, cell with vacuum) on 16 vCPUs (AMD EPYC), summing to 48 min.", "r²SCAN single point, 8 runs: from 9 s (11 atoms, 96 k-points) to 29 s (33 atoms, 6 k-points, cell with vacuum) on 4 vCPUs, summing to 2.5 min.", "r²SCAN relaxation in a fixed cell (33 atoms, 12 k-points, cell with vacuum, 5 steps): 40 s on 4 vCPUs (Intel Xeon 6975P-C).", "r²SCAN relaxation in a fixed cell (55 atoms, 12 k-points, cell with vacuum, 6 steps): 37 s on 16 vCPUs (AMD EPYC).", "r²SCAN single point with band energies (55 atoms, 16 k-points, bands at 29 k-points, cell with vacuum): 58 s on 16 vCPUs (AMD EPYC).", "r²SCAN single point with band energies, 2 runs (11 atoms, bands at 1 k-point): 7 s (54 k-points) and 8 s (4×4×4 k-mesh) on 4 vCPUs (AMD EPYC).", "HSE06 single point with band energies (11 atoms, 54 k-points, bands at 3 k-points): 17 s on 16 vCPUs (AMD EPYC).", "HSE06 single point (33 atoms, 6 k-points, cell with vacuum): 4.6 min on 16 vCPUs (AMD EPYC).", "Together these used 20 vCPU-hours.", "These runs were for 7 cuts of its faces together."]}}